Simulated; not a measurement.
{"formula": "Ba5ZrN4F2", "space_group": "Amm2", "property": "band gap under pressure", "method": {"name": "r²SCAN, from cells of slightly less and more volume with the shape and atoms relaxed, at 0 K", "program": "dft", "known_error": "In our tests of r²SCAN on nine mostly stiff crystals without moments, the gap's dE/d ln V was on average 1.0 eV from the measured one and its dE/dP 7 meV per GPa, though a soft crystal's error per GPa can be many times that."}, "notes": ["The remaining notes are on the crystal's structure and ground state.", "The gap in r²SCAN is typically 20 to 30% too narrow, by our tests."], "structure": {"cell": {"a": 7.802, "b": 10.595, "c": 6.431}, "sites": [["Ba", "2a", 0, 0, 0], ["Ba", "8f", 0.2785, 0.1802, 0.4903], ["Zr", "2b", 0.5, 0, 0.0132], ["N", "4c", 0.2805, 0, 0.2041], ["N", "4e", 0.5, 0.1608, 0.8215], ["F", "4d", 0, 0.2116, 0.7641]], "relaxed_in": "r²SCAN", "starting_structure": "a calculated one from the Alexandria database"}, "values": {"gap_slope_with_pressure_meV_per_GPa": 34.4, "gap_slope_with_log_volume_eV": -2.0, "least_direct_gap_slope_with_log_volume_eV": -1.95, "hydrostatic_bulk_modulus_GPa": 58.2}, "ground_state": {"method": "r²SCAN", "program": "dft", "energy_above_hull_meV_per_atom": 35, "band_gap_eV": 1.29, "magnetic_order": "none"}, "notes_on_the_results": {"notes": ["With 2% less and more volume (steps of 0.02 in ln V), and the shape and atoms relaxed, the pressure changes by +1.21 and −1.12 GPa, which is a bulk modulus of 58.2 GPa. Each 1% of volume changes a by 0.32%, b by 0.44% and c by 0.24%.", "The r²SCAN gap changes by +41 meV when squeezed and by −39 meV when stretched, so dE/d ln V is −2.00 eV and dE/dP is 34.4 meV per GPa.", "The least direct gap changes by +40 meV when squeezed and by −38 meV when stretched, so its dE/d ln V is −1.95 eV and its dE/dP is 33.5 meV per GPa."]}, "run_times": {"this_property": ["r²SCAN relaxation in a fixed cell, 6 runs (12 atoms, 144 k-points): from 10 s (1 step) to 20 s (5 steps) on 16 vCPUs (AMD EPYC), summing to 94 s.", "r²SCAN single point with band energies, 3 runs (12 atoms, 45 k-points, bands at 39 k-points): 21 s each on 4 vCPUs (AMD EPYC), summing to 63 s.", "Together these used 29 vCPU-minutes."]}}